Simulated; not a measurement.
{"step": "W(CH3NCH2)* → W* + CH3NCH2*", "face": "W(110)", "about": "Part of a network of reactions for the thermal atomic layer deposition of W on itself. The slab was cut from the crystal at rev-vdW-DF2's lattice (a = 3.172 Å), and is 6.7 Å thick, with its lowest 50% of atoms held. In rev-vdW-DF2's tests of this slab with Cl, CO and an adatom, a finer k-mesh than the energies' moved an energy of adsorption by up to 0.04 eV (2.1%), a wider cell (where the site was the same) by 0.010 eV (0.5%), and more held layers by 0.02 eV (0.8%), where the percentages are of those energies' mean size.", "method": "Plane-wave PAW DFT in our DFT code. rev-vdW-DF2 made the structures and vibrations, from starts that learned potentials proposed, and r²SCAN+rVV10, optB88-vdW and RPBE are single points on those structures. optB88-vdW is close kin to rev-vdW-DF2, so their agreement shows little, and RPBE has no dispersion, so it binds large fragments too weakly. A star marks what is adsorbed. Each fragment is alone in its cell on a clean face, where a film that grows is crowded and rough. Energies are electronic, with no zero-point energy unless they say so. The slab is W64, with its lowest 32 atoms held, in a cell of 1.14 nm² by 25 Å, with a dipole correction. Its k-mesh is 3×3 for structures and 3×3 for energies, which are extrapolated from a Gaussian smearing of 0.2 eV. Each energy had a search for lower electronic states. rev-vdW-DF2's also tested for a magnet, and the other methods have spin only where it found one. Wavenumbers are with the slab held still, so by the reduced mass the stretch of a bond to one of its atoms is too low, by up to about half where that atom is much the lighter. Reactants and products are each at their lowest found, and apart, from runs that aren't among those timed here. Atoms count as bonded within 1.22 times the sum of their covalent radii plus 0.1 Å, and hollows of different stacking aren't told apart.", "search": "The learned potential PET-MAD began 18 scans and 40 guesses with the bonds half made, and refined the lowest, which it also tried at 24 other places. Another learned potential climbed from 32 copies of the lowest tops. DFT tried 2 of the lowest paths, and a lower one may exist. Moves between sites and conformers are taken to be faster than the step. One calculator jumped between all these structures, which is the likely cause of any warning on its trajectory's energy.", "known_errors": ["Against 15 barriers of small molecules on Ru, Rh, Ir and NiAl, derived from measurements (three are those of functionals that match molecular beams, one of them RPBE), the mean absolute error was 0.41 eV (46% of the mean size) in rev-vdW-DF2, 0.50 (55%) in r²SCAN+rVV10, 0.35 (39%) in optB88-vdW and 0.16 (18%) in RPBE. On average rev-vdW-DF2 put the 7 from the gas 0.56 eV (77%) too low, the 5 splittings on the surface 0.29 eV (31%) too low and the 3 recombinations 0.28 eV (22%) too high. In rev-vdW-DF2, 29 differences between them of over 0.2 eV (0.87 on average) were 58% off, and 86% had the right sign. So rev-vdW-DF2 missed our pass mark (0.2 eV and 25%, with differences under 50% off and 85% right in sign). RPBE met it. Trends between faces are barely tested. No measured case had a halogen, a precursor or a large ligand, or was on Mo or a silicide.", "In all 26 whole reactions that were checked against tabulated enthalpies (of metal halides, carbonyls and RuO₄), all four methods put the way from the gaseous precursor to the film too far uphill, by a mean 1.6 to 1.9 eV a molecule (47% to 57% of the mean size). Their spread doesn't show this error, and how it's shared among the steps is unknown.", "A random 162 steps were searched again on PET-MAD alone, about three times as hard and from another seed. In rev-vdW-DF2 its top was over 0.1 eV lower (about 14% of a typical barrier) in 24, and that much higher in 11. Only 10 of the lower ones were converged saddles that lead to the products, and those were at most 0.5 eV lower.", "As a test of the program alone, VASP made r²SCAN+rVV10 single points on the same structures for 1099 steps of smaller fragments without spin. Its barriers differed from our DFT code's by a mean 0.004 eV (0.6% of their mean size), and by at most 0.03."], "outcome": "The top is a saddle that was converged on DFT's forces, with a negative curvature along its mode. DFT relaxations from its two sides gave the structures before and after it. Those could stop at 0.05 eV/Å, so either may be a shelf and no true minimum.", "top_above_the_reactants_eV": {"rev-vdW-DF2": 0.55, "r²SCAN+rVV10": 0.64, "optB88-vdW": 0.5, "RPBE": 0.49, "range": "0.15 eV, 28% of their mean size (0.14 eV without RPBE)"}, "reaction_energy_eV": {"rev-vdW-DF2": -0.31, "r²SCAN+rVV10": -0.37, "optB88-vdW": -0.32, "RPBE": -0.37, "range": "0.06 eV, 18% of their mean size (0.06 eV without RPBE)", "signs": "agree"}, "rates": {"about": "By transition-state theory, at kT/h over the highest in free energy of the top and the two sides, with no tunnelling, diffusion or count of equivalent paths. Where two fragments meet, a constant is per site, and is to be multiplied by both coverages. The adsorbate's atoms vibrate harmonically on a rigid slab, with imaginary modes and those under 50 cm⁻¹ raised to that, which understates the entropy of what is loosely bound.", "°C": [200, 300, 400], "forward": {"rev-vdW-DF2_zero_point_change_to_the_top_eV": -0.03, "rev-vdW-DF2_prefactor_over_the_top_at_300_°C_per_s": "1.5e+13", "log10_rate_constant_per_s": {"rev-vdW-DF2": [7.6, 8.6, 9.3], "r²SCAN+rVV10": [6.6, 7.8, 8.6], "optB88-vdW": [8.1, 9.1, 9.7], "RPBE": [8.2, 9.1, 9.8], "range": [1.6, 1.3, 1.2], "range_without_RPBE": [1.5, 1.3, 1.1]}}, "backward": {"rev-vdW-DF2_zero_point_change_to_the_top_eV": -0.02, "rev-vdW-DF2_prefactor_over_the_top_at_300_°C_per_s": "1.0e+13", "log10_rate_constant_per_s": {"rev-vdW-DF2": [4.1, 5.7, 6.8], "r²SCAN+rVV10": [2.4, 4.3, 5.6], "optB88-vdW": [4.6, 6.1, 7.1], "RPBE": [4.1, 5.7, 6.8], "range": [2.2, 1.8, 1.5], "range_without_RPBE": [2.2, 1.8, 1.5]}}}, "in_rev-vdW-DF2": {"apart": {"W(CH3NCH2)*": "W to 4 W; C to 3 W; H to 1 W; N to 1 W", "W*": "W to 4 W", "CH3NCH2*": "C to 3 W; H to 1 W; N to 2 W"}, "along_the_path": {"before": {"eV_against_the_top_on_the_structures_mesh": -0.56, "parting_W1–N5_Å": 2.11, "bonded": "W to 4 W; C to 3 W; H to 1 W; N to 1 W"}, "top": {"eV_against_the_top_on_the_structures_mesh": 0.0, "parting_W1–N5_Å": 2.9, "bonded": "W to 4 W; C to 2 W; H to 1 W; N to 1 W"}, "after": {"eV_against_the_top_on_the_structures_mesh": -0.54, "parting_W1–N5_Å": 3.67, "bonded": "W to 4 W; C to 2 W; H to 1 W; N to 2 W"}}, "at_the_top": {"bonds_to_the_slab_Å": {"W1–W(s)": [2.46, 2.47, 2.68, 2.89], "C2–W(s)": [2.31, 2.41], "H3–W(s)": [2.11], "N5–W(s)": [2.05]}, "own_bonds_Å": {"C2–H3": 1.16, "C2–H4": 1.11, "C2–N5": 1.44, "N5–C6": 1.46, "C6–H7": 1.1, "C6–H8": 1.1, "C6–H9": 1.11}, "bader_charge_e": -0.9, "bader_charges_e": {"W1": -0.09, "C2": -0.08, "H3": -0.03, "H4": 0.04, "N5": -1.09, "C6": 0.32, "H7": 0.02, "H8": 0.0, "H9": 0.02}, "work_function_eV": {"clean": 5.02, "with_it": 4.14}, "d_band_centre_of_the_bonded_atoms_when_clean_eV": 0.0, "largest_move_of_a_slab_atom_Å": 0.17, "wavenumbers_cm-1": "160i 42 92 111 152 184 190 237 302 378 509 544 884 1017 1065 1098 1134 1201 1351 1383 1422 1431 2367 2869 2888 2928 3011", "structure_Å": "W1 0.00 0.00 1.84; C2 1.61 -3.47 1.93; H3 0.48 -3.61 2.12; H4 2.08 -4.15 2.67; N5 2.00 -2.09 2.07; C6 2.77 -1.75 3.26; H7 3.02 -0.68 3.24; H8 2.20 -1.98 4.18; H9 3.72 -2.33 3.28; W(s) -0.83 -1.39 -0.02; W(s) -1.68 1.20 0.13; W(s) 1.95 -1.33 0.17; W(s) 1.07 1.24 0.01; W(s) 0.15 -3.96 0.07; W(s) 2.85 -4.01 0.06"}}, "run_times": ["a search for a fragment's poses with the learned potential PET-MAD (73 atoms): 242 s on 16 vCPUs (AMD EPYC).", "a search for a step's saddles with the learned potential PET-MAD (73 atoms): 754 s on 16 vCPUs (AMD EPYC).", "rev-vdW-DF2 search for a saddle and its ends in our DFT code, with the learned potential PET-MAD choosing the steps (73 atoms): 2,032 s on 16 vCPUs (Intel Xeon).", "rev-vdW-DF2 relaxation of a slab in our DFT code (64 atoms): 78 s on 16 vCPUs (Intel Xeon).", "rev-vdW-DF2 single point on a slab in our DFT code, with a search for lower electronic states, 3 runs (64 to 73 atoms): 122 to 367 s each on 16 vCPUs (AMD EPYC, Intel Xeon).", "r²SCAN+rVV10 single point on a slab in our DFT code, with a search for lower electronic states, 2 runs (64 to 73 atoms): 151 to 438 s each on 16 vCPUs (AMD EPYC, Intel Xeon).", "optB88-vdW single point on a slab in our DFT code, with a search for lower electronic states, 2 runs (64 to 73 atoms): 45 to 72 s each on 16 vCPUs (AMD EPYC).", "RPBE single point on a slab in our DFT code, with a search for lower electronic states, 2 runs (64 to 73 atoms): 29 to 49 s each on 16 vCPUs (AMD EPYC).", "searches for saddles and their ends with a learned potential, and not DFT (73 atoms): 18 s on one shared H100.", "rev-vdW-DF2 force constants of an adsorbate by finite differences in our DFT code, 2 runs (73 atoms): 817 to 2,694 s each on 16 vCPUs (AMD EPYC, Intel Xeon)."]}